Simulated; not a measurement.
{"subject": "Segregation of N as an interstitial to the coincidence interface of RuAl(110) with O-terminated α-quartz SiO2(0001)", "series": ["Guests as interstitials at the coincidence interface of RuAl(110) with O-terminated α-quartz SiO2(0001), in which the guest changes", "N as an interstitial at the interfaces of RuAl (CsCl type), in which the other material or the faces that meet changes"], "method": "Plane-wave PAW r²SCAN, at a cutoff of 540 eV, with no spin–orbit coupling, zero-point energy or entropy. The periodic cell has 234 sites and one guest for every 1.26 nm² of the interface, 8.4 Å from its images. Its size is fixed, and its second interface, whose atoms are held, is 13.8 Å away across the RuAl. The learned potential PET-MAD proposed forms at the interface from 66 starts. r²SCAN relaxed 6 of those forms, mostly the likeliest to be lowest. The perfect crystal, in a cell of 128 sites, was searched likewise. Throughout, the perfect crystal included, the guest is an added atom. It may prefer another sort of site, which isn't compared here. A guest beside a vacancy wasn't tried, and a large one may lie lower there. Nor was it tried on the sites of the SiO2 or inside that, where it may lie lower. Relaxations ran to 0.015 eV/Å, looser than the program's default, on 3 k-points with a Gaussian smearing of 0.25 eV. Each energy is a single point on 19 k-points, at a smearing of 0.15 eV, with a search for lower electronic states, extrapolated to no smearing. In those the program solves a few k-points and interpolates to the rest, which isn't its default, and the search's trials take a coarser mesh. The other cells' meshes are about as dense. The other methods are such single points on r²SCAN's lowest structures, scaled to their own volume of RuAl: PBEsol (510 eV, lengths × 0.9975) and RPBE (510 eV, lengths × 1.0131). Neighbours are an element's atoms up to 1.25 times as far as its nearest. A segregation energy is a form's energy less that of the guest's lowest form in the perfect crystal, so a negative one means that the interface binds it. Whether the guest would dissolve or precipitate isn't tested.", "known_errors": "In our tests on 6 cases at interfaces, twice the area moved the lowest segregation energy by 0.04 eV on average (8% of the mean size, and at most 0.11 eV), and the change in the work of separation by 0.07 eV on average (8% of the mean size, and at most 0.18 eV). Harder searches on other potentials found a form over 0.05 eV lower, in the bulk or at the interface, in none of 20 random cases, and on the faces in 4 of 20. None of those tests had a compound wire or SiO2. An added guest in a conducting compound has many forms. ", "lab_check": "Too few measurements could be compared to pass or fail our segregation energies at interfaces. Against the only one, a loosely measured enthalpy at Al's interface with Al₂O₃, r²SCAN bound the guest too weakly, by 57% of the measured size.", "clean_interface": {"method": "r²SCAN", "surface_cells_of_wire_and_partner": [10, 6], "angle_between_their_shortest_lattice_vectors_deg": 0.0, "wire_strain_percent": 0, "partner_principal_strains_percent": [1.1, -1.0], "wire_thickness_A": 13.8, "partner_thickness_A": 10.7, "wire_atoms_in_a_full_layer": 20, "wire_atoms_added_at_the_interface": 12, "wires_outer_layers": [{"atoms": 12, "spacing_from_the_partners_first_layer_A": 1.12}], "pairs_across_the_interface": {"Al-O": {"shortest_A": 1.73, "within_2.24_A": {"pairs_per_nm2": 15.1, "mean_A": 1.89}}, "Al-Si": {"shortest_A": 2.64, "within_2.78_A": {"pairs_per_nm2": 0.8, "mean_A": 2.64}}, "Ru-O": {"shortest_A": 2.17, "within_2.54_A": {"pairs_per_nm2": 1.6, "mean_A": 2.18}}, "Ru-Si": {"shortest_A": 3.04, "within_3.08_A": {"pairs_per_nm2": 0.8, "mean_A": 3.04}}}, "work_of_separation_J_m2": 6.27, "parted_face": "The faces keep the interface's own arrangement or number of atoms, so they aren't both perfect.", "work_of_adhesion_against_a_perfect_face_J_m2": 5.44, "work_of_parting_one_layer_within_the_wire_J_m2": 3.55, "bonds_that_the_partners_bare_face_formed_A": {"O-O": [1.61, 1.61, 1.61, 1.61, 1.61, 1.62]}, "partner": "Every layer of it has distorted, by 0.17 to 1.03 Å.", "doubts": ["Some of these results are doubtful; see the notes after them."], "found_by": "learned potentials' searches over translations and the number of the wire's formula units, with the lowest forms relaxed in r²SCAN. The orientation and termination were chosen, and the interface was kept sharp.", "antisites": "The clean interface already has Ru on sites of the crystal's Al (2.4 to 2.6 Å from the plane). Sites here are named by their atoms in the clean cell. So a guest or vacancy in such an atom's place is really on the other sublattice, and its binding includes that antisite's removal, while the other element in its place restores the crystal's order.", "notes_on_the_results": {"doubts": ["It has an electronic state 0.10 eV a cell below the one in which it was relaxed."]}}, "doubts": ["Some of these results are doubtful; see the notes after them."], "in_the_perfect_crystal": [{"form": "interstitial", "r²SCAN": {"nearest_site_of_the_clean_cell_A": 1.49, "guest_to_neighbours_A": {"Al": [1.83, 1.83], "Ru": [2.1, 2.1, 2.1, 2.1]}, "guest_Voronoi_volume_A3": 8.0, "largest_move_of_the_host_A": 0.33, "guest_Bader_charge_e": -1.76}}], "at_the_interface": [{"form": "interstitial, 0.3 Å from the plane", "such_places_per_nm2": 0.79, "r²SCAN": {"nearest_site_of_the_clean_cell_A": 1.74, "guest_to_neighbours_A": {"Al": [1.87, 1.87], "Ru": [2.0, 2.16]}, "guest_Voronoi_volume_A3": 12.0, "largest_move_of_the_host_A": 0.63, "guest_Bader_charge_e": -1.79, "segregation_energy_eV": -1.53}}, {"form": "interstitial, 0.3 Å from the plane", "such_places_per_nm2": 0.79, "r²SCAN": {"nearest_site_of_the_clean_cell_A": 1.6, "guest_to_neighbours_A": {"Al": [1.82, 1.84], "Ru": [2.02, 2.18]}, "guest_Voronoi_volume_A3": 12.6, "largest_move_of_the_host_A": 0.63, "guest_Bader_charge_e": -1.81, "segregation_energy_eV": -1.45}}, {"form": "interstitial, 0.6 Å from the plane", "such_places_per_nm2": 0.79, "r²SCAN": {"nearest_site_of_the_clean_cell_A": 1.76, "guest_to_neighbours_A": {"Al": [1.86, 1.89, 1.91], "Ru": [2.16]}, "guest_Voronoi_volume_A3": 10.8, "largest_move_of_the_host_A": 0.98, "guest_Bader_charge_e": -2.15, "segregation_energy_eV": -1.09}}, {"form": "interstitial, 1.1 Å from the plane", "such_places_per_nm2": 0.79, "r²SCAN": {"nearest_site_of_the_clean_cell_A": 1.74, "guest_to_neighbours_A": {"Al": [1.84, 1.89], "Ru": [2.11, 2.2]}, "guest_Voronoi_volume_A3": 12.9, "largest_move_of_the_host_A": 0.62, "guest_Bader_charge_e": -1.77, "segregation_energy_eV": -0.91}}, {"form": "interstitial, 0.3 Å from the plane", "such_places_per_nm2": 0.79, "r²SCAN": {"nearest_site_of_the_clean_cell_A": 1.52, "guest_to_neighbours_A": {"Al": [1.88, 1.94], "Ru": [1.93, 2.14]}, "guest_Voronoi_volume_A3": 12.2, "largest_move_of_the_host_A": 0.45, "guest_Bader_charge_e": -1.65, "segregation_energy_eV": -0.77}}, {"form": "interstitial, 1.1 Å from the plane", "such_places_per_nm2": 0.79, "r²SCAN": {"nearest_site_of_the_clean_cell_A": 1.78, "guest_to_neighbours_A": {"Al": [1.89], "Ru": [2.03, 2.03, 2.1]}, "guest_Voronoi_volume_A3": 11.2, "largest_move_of_the_host_A": 0.62, "guest_Bader_charge_e": -1.45, "segregation_energy_eV": -0.46}}], "lowest_form": {"segregation_energy_eV": {"r²SCAN": -1.53, "PBEsol": -1.38, "RPBE": -1.48}, "agreement": "The methods agree on the sign. In r²SCAN, PBEsol and RPBE the interface binds the guest. They span 0.15 eV, or 10% of the largest."}, "cohesion": {"method": "The cell is parted between its two materials by 13 Å of vacuum, with a dipole correction, and relaxed. The change in the work of separation is the guest's energy on the faces less that in its lowest form at the interface (Rice and Wang's measure), so a positive one strengthens it and a negative one embrittles it. This is ideal brittle parting, with no plasticity, and it matters only as far as the guest gathers there. r²SCAN relaxed 3 of the potential's forms on the faces. The two materials stay joined at the cell's second interface.", "lab_check": "This sort missed its lab check, of the sign of a guest's effect on adhesion. With the guest in the lowest form that counted on either face, r²SCAN (in some cases r²SCAN+rVV10) had the right sign in 12 of 13 cases where it lowers a measured adhesion, and in 6 of 11 where it raises one (3 of 11 before we found values on oxides' faces unsound, and stopped counting them). With the guest kept on the wire's face those were 9 of 13 and 9 of 11. Most of the measurements are loose, and a bare face can be far more reactive than a real one.", "doubts": ["The bare oxygen-rich face is far more reactive than a real one, and the lowest way of pairing its oxygens wasn't searched for.", "Some of these results are doubtful; see the notes after them."], "with_the_guest_on_the_face_of_the_wire": {"form": "added, 0.9 Å beyond the outermost plane of the face of RuAl", "r²SCAN": {"guest_to_neighbours_A": {"Al": [1.82, 1.83, 1.86]}, "largest_move_of_the_host_A": 1.94, "guest_Bader_charge_e": -2.45, "change_in_work_function_eV": 0.1, "segregation_energy_eV": -1.5}, "change_in_work_of_separation_eV_per_guest": {"r²SCAN": 0.03, "PBEsol": 0.0, "RPBE": -0.12}, "at_this_coverage": {"r²SCAN": {"J_m2": 0.0, "percent_of_the_clean_work": 0.1}}, "agreement": "In RPBE it lowers the work of this parting, which may not be the easiest. In r²SCAN and PBEsol the value is within 0.05 eV of zero. They span 0.15 eV, or 125% of the largest.", "on_another_form": "In PBEsol and RPBE the change is that of another of r²SCAN's forms there, which lies lower in those methods."}, "with_the_guest_on_the_face_of_the_other_material": "No value is given. That parting may be the easier one.", "notes_on_the_results": {"doubts": ["In r²SCAN and RPBE, on the faces, the cell without the guest is magnetic, which may be an artefact.", "The clean RuAl parts more easily within itself, so this isn't where the joint would break, and its own atoms may also gain by staying on the other face.", "So its faces are metastable, and the value of a guest that disturbs them is unsure by up to about 1.3 eV."]}}, "structure": {"about": "The lowest form at the interface, relaxed in r²SCAN, in Å, from the guest outwards. The interface is normal to z.", "cell": [[0.0, 8.436, 0.0], [-14.914, 0.0, 0.0], [-0.48, -0.466, 24.499]], "atoms": "N 0.00 0.00 0.00; Al 1.84 -0.32 0.04; Al -1.69 -0.80 -0.07; Ru 0.17 1.92 -0.51; Ru 0.08 -0.15 -2.15; O -2.61 0.49 1.08; O 2.07 -1.67 1.21; O -0.60 0.84 2.84; Si -1.76 1.61 1.96; O -1.23 2.78 0.97; O -0.03 -1.73 2.81; O -2.16 -2.36 0.88; Al -1.62 1.87 -2.28; O 3.22 0.51 0.98; Ru 1.31 -2.34 -2.20; Ru -1.31 -2.31 -2.27; Si 1.08 -2.62 2.06; Ru 1.91 1.99 -2.17; Si -0.02 -0.39 3.72; Ru -3.01 -0.21 -2.22; Ru 3.04 -0.24 -2.26; O 0.34 -3.64 1.02; Ru 3.12 -2.58 -0.46; Al -4.02 0.70 -0.17; Al -1.29 -4.03 0.04; Al 1.49 4.08 -0.30; O 1.49 -0.13 4.23; Ru -0.06 3.93 -2.28; Al -1.43 -0.14 -4.35; O 2.74 2.64 2.55; Al 4.55 0.58 -0.38; Si 3.85 1.67 1.93; Ru 0.15 1.92 -4.24; Al 1.57 -0.18 -4.38; O -2.69 2.42 3.01; Si -3.42 -2.68 1.92; Ru 0.04 -2.26 -4.39; O 2.00 -3.38 3.16; O -4.29 -1.39 2.40; O -0.93 -0.70 5.02; O -4.88 2.07 0.73; O 4.80 2.28 0.75; O -2.73 -3.32 3.23; Ru -2.89 4.04 -2.14; Al -4.39 -2.35 -2.24; Ru 4.48 2.03 -2.39; Al -4.46 2.05 -2.47; O -3.39 -0.05 4.47; Ru -2.90 1.93 -4.40; Ru -2.88 -2.27 -4.35; Ru 3.00 -2.29 -4.28; Al 4.77 -2.20 -2.28; Ru 3.19 4.15 -2.33; Ru 3.08 1.92 -4.43; O -0.78 3.76 4.29; O 4.78 1.03 3.08; Si -2.35 3.71 3.92; O -4.40 -3.73 1.24; Si 2.64 3.72 3.77; Al -4.58 3.75 -0.20; Si -4.71 -0.41 3.63; Si 2.59 -0.62 5.34; O 5.44 -1.44 2.39; O 1.69 3.17 4.95; Al 4.76 3.85 -0.19; Ru -5.74 -0.13 -2.17; Al -1.46 4.01 -4.43; Si -2.41 -0.54 5.64; Al 1.56 4.04 -4.38; O 4.00 -0.94 4.59; O -5.32 0.96 3.06; Al -4.41 -0.15 -4.47; Al 4.57 -0.19 -4.39; Si 5.20 -0.42 3.66; Ru 6.08 -0.09 -2.20; Ru 0.08 -0.21 -6.47; Si 0.21 3.47 5.54; Si -6.08 1.67 1.83; O -0.32 2.17 6.33; O 2.16 -1.98 6.09; Al -1.37 1.94 -6.47; Al 1.52 1.93 -6.53; O 2.75 0.58 6.42; Al -1.45 -2.29 -6.53; Al 1.61 -2.28 -6.52; O -3.20 3.54 5.27; Ru -2.89 -0.17 -6.50; O 5.97 -3.80 1.02; Ru 3.07 -0.16 -6.48; O 4.13 3.94 4.34; O -2.96 -1.93 6.25; O -2.37 0.56 6.82; Si 6.52 -2.53 1.88; O -7.12 0.69 1.16; Al -7.32 -0.37 -0.22; Al -4.40 4.05 -4.36; O -5.80 -1.06 4.63; O 0.23 -3.69 6.53; Ru -5.99 4.11 -2.16; Al 4.60 4.08 -4.49; Ru 0.08 4.07 -6.47; Ru -5.81 -2.27 -4.43; Ru -5.95 1.96 -4.43; O -7.38 -2.01 0.69; Ru 6.09 4.07 -2.35; Ru 6.06 1.93 -4.40; Si -1.34 1.63 7.46; Si 1.20 -2.61 7.24; O -6.81 3.00 2.39; Ru 6.05 -2.25 -4.44; Al -7.35 1.93 -2.26; O 6.58 -0.26 4.47; O 0.33 -1.40 7.86; Al -7.31 -2.14 -2.49; Al -4.42 1.93 -6.49; O 4.84 2.11 6.16; Ru -2.92 4.04 -6.50; Al -4.38 -2.27 -6.55; Ru 3.06 4.02 -6.48; Al 4.61 1.94 -6.53; Al 7.39 -3.67 -0.33; Al 4.53 -2.28 -6.52; Si -4.75 3.63 5.71; Si 3.74 1.56 7.23; Si 5.26 3.49 5.42; O -5.71 4.11 4.51; O -5.20 2.17 6.20; O 7.32 -3.08 3.17; Al -7.34 -0.16 -4.39; O -0.51 0.95 8.65; Al -1.38 -0.18 -8.61; Si -3.83 -2.57 7.45; Al 1.55 -0.17 -8.62; O 6.68 3.28 4.66; Ru -5.89 -0.17 -6.54; Ru 0.08 1.94 -8.59; O -2.21 2.84 8.07; O 2.96 2.80 7.89; Ru 6.04 -0.17 -6.51; Si -7.09 3.91 3.70; Ru 0.11 -2.29 -8.62; Si -7.16 -0.78 5.46; Si 0.07 -0.47 9.15; O -4.81 -3.73 6.92; Ru -2.90 1.93 -8.56; O 5.34 -3.79 6.55; O 2.02 -3.32 8.43; Ru 3.09 1.92 -8.59; Ru -2.89 -2.29 -8.63; Ru 3.05 -2.28 -8.63; Al -7.35 4.08 -4.46; O -4.77 -1.46 8.13; O -2.81 -3.12 8.57; O 4.40 0.75 8.45; O -6.95 0.31 6.63; Al -1.42 4.05 -8.61; Al 1.59 4.03 -8.62; Ru -5.88 4.06 -6.53; Si -6.15 1.52 7.32; Al -4.39 -0.18 -8.63; O 5.43 -1.52 7.88; Al 4.58 -0.19 -8.65; Ru 6.06 4.06 -6.55; O 7.32 -2.17 6.15; Si 6.30 -2.72 7.27; O -5.23 1.04 8.57; O 1.37 -0.18 10.07; Al 7.54 1.94 -6.57; Si 2.58 3.77 9.13; Al 7.55 -2.27 -6.51; O -1.03 -1.20 10.11; Si -2.31 3.95 9.22; Si 5.11 -0.53 9.12; Al -4.40 4.05 -8.62; Si -4.89 -0.35 9.28; Al 4.52 4.06 -8.63; Ru -5.88 1.92 -8.63; O 1.53 2.99 10.11; Ru -5.91 -2.28 -8.62; Ru 6.03 1.95 -8.65; Ru 6.05 -2.29 -8.62; Ru 0.07 -0.10 -10.88; Al -1.50 1.98 -10.61; O -3.60 -0.29 10.28; Al 1.68 1.96 -10.62; O -7.14 2.64 7.90; Al -1.33 -2.29 -10.67; O -1.01 -4.35 10.15; Ru -2.84 -0.21 -10.73; Al 1.57 -2.30 -10.77; O 4.21 -1.31 10.26; Ru 3.05 -0.19 -10.75; Al 7.50 -0.17 -8.63; Ru 0.10 4.01 -10.75; O -3.36 3.47 10.41; O 7.11 -3.37 8.48; O 3.78 -4.24 10.14; Al -4.34 1.91 -10.64; Al -2.08 -0.66 11.47; Al -4.46 -2.24 -10.66; Al 1.22 -0.93 11.71; Al 4.53 -2.28 -10.68; O 6.38 0.02 9.97; Al 4.54 1.93 -10.77; Ru 2.27 1.47 11.57; Ru -2.94 4.10 -10.79; Ru 3.07 4.05 -10.79; Ru -0.54 -2.74 11.65; Ru -0.41 1.32 11.95; O -6.04 -0.75 10.39; Al 7.57 4.04 -8.67; Si -7.28 3.69 9.13; Ru -5.94 -0.15 -10.75; Ru 2.83 -2.81 11.63; Al 1.06 3.74 11.70; Ru -3.40 1.47 11.78; Al -1.81 3.44 11.75; Ru 6.07 -0.20 -10.83; O -5.95 -4.39 9.98; Al 4.01 -0.36 11.78; O 6.57 3.09 10.20; Ru -3.42 -2.87 11.87; Al 4.08 3.31 11.71; Al -4.83 -0.69 11.88; Al -4.95 3.50 11.41; Ru -5.84 4.00 -10.82; Ru 6.01 4.05 -10.75; Ru 5.77 1.45 11.58; Al 7.47 1.95 -10.69; Ru 5.48 -2.67 11.74; Al 7.56 -2.30 -10.73; Al 7.14 -0.75 11.45; Ru -6.34 1.43 11.87; Ru -6.29 -2.78 11.68; Al 6.98 3.73 11.83"}, "notes_on_the_results": {"doubts": ["In r²SCAN, at the interface, the final single point has forces of up to 0.26 eV/Å, so the form may lie somewhat lower.", "In r²SCAN and RPBE, at the interface, the cell without the guest is magnetic, which may be an artefact."]}, "run_times": ["relaxations with the learned potential PET-MAD, which propose the guest's sites, 4 runs (128 to 234 atoms): 101 to 1,891 s each on 16 vCPUs (AMD EPYC).", "r²SCAN relaxation, 2 runs (128 to 129 atoms): 159 to 203 s each on 8 vCPUs (AMD EPYC).", "r²SCAN single point, with a search for lower electronic states, in the DFT code, 4 runs (128 to 235 atoms): 33 to 211 s each on one H100.", "r²SCAN single point, with a search for lower electronic states, in the DFT code (129 atoms): 379 s on 16 vCPUs (AMD EPYC).", "PBEsol stresses of the perfect crystal, for its lattice, in the DFT code (2 atoms): 5 s on 16 vCPUs (AMD EPYC).", "PBEsol single point, with a search for lower electronic states, in the DFT code (129 atoms): 112 s on 16 vCPUs (AMD EPYC).", "PBEsol single point, with a search for lower electronic states, in the DFT code (128 atoms): 25 s on one H200.", "RPBE stresses of the perfect crystal, for its lattice, in the DFT code (2 atoms): 5 s on 16 vCPUs (AMD EPYC).", "RPBE single point, with a search for lower electronic states, in the DFT code (129 atoms): 293 s on 16 vCPUs (AMD EPYC).", "RPBE single point, with a search for lower electronic states, in the DFT code (128 atoms): 24 s on one H200.", "r²SCAN relaxation, 12 runs (234 to 235 atoms): 197 to 1,498 s each on 16 vCPUs (AMD EPYC, AMD EPYC 9755, Intel Xeon).", "r²SCAN single point, with a search for lower electronic states, in the DFT code, 7 runs (234 to 235 atoms): 1,228 to 6,191 s each on 32 vCPUs (AMD EPYC, Intel Xeon).", "PBEsol single point, with a search for lower electronic states, in the DFT code, 4 runs (234 to 235 atoms): 48 to 64 s each on one H100.", "PBEsol single point, with a search for lower electronic states, in the DFT code (234 atoms): 530 s on 32 vCPUs (Intel Xeon).", "RPBE single point, with a search for lower electronic states, in the DFT code, 4 runs (234 to 235 atoms): 59 to 128 s each on one H100.", "RPBE single point, with a search for lower electronic states, in the DFT code (234 atoms): 902 s on 32 vCPUs (AMD EPYC).", "r²SCAN relaxation, in which at least one calculation stopped for want of memory: 857 s on 16 vCPUs (AMD EPYC).", "r²SCAN relaxation (234 atoms): 1,301 s on 32 vCPUs (Intel Xeon).", "r²SCAN relaxation, 5 runs (234 to 235 atoms): 74 to 149 s each on one H100."]}